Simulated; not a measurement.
{"property": "core-level binding energies and their shifts (XPS)", "surface": "bare In₀.₅Ga₀.₅As(110)", "species": "ClF3 (chlorine trifluoride), after a reaction on the surface. It is split into Cl (bonded to the surface's As and In), F (bonded to the surface's Ga), F (bonded to the surface's In) and F (bonded to the surface's Ga and In). Within the adsorbate 3 Cl–F bonds opened. Within the slab 2 As–In and 1 As–Ga bonds opened and 1 As–As bond formed.", "structure_from": "r²SCAN+rVV10 in our DFT code relaxed it, after a search with a learned potential. That search was for the whole adsorbate and met this product on the way, so other products may lie lower, and the barrier to it wasn't calculated. In that functional it lies at -9.07 eV from the clean slab and the free adsorbate.", "series": ["Core levels of the products of the adsorption of fluorinating gases on bare In₀.₅Ga₀.₅As(110), changing the gas", "Core levels of the products of the adsorption of the compounds MF3 on bare In₀.₅Ga₀.₅As(110), changing the central atom M", "Core levels of the products of the adsorption of ClF3 on the bare (110) faces of zinc-blende semiconductors, changing the compound"], "slab": "The slab was cut from the bulk crystal, with 5 atomic layers and a bare, relaxed back. The lowest 2 are held. Here its cell has 30 As, 15 In, 15 Ga, Cl and 3 F in all, on 1.46 nm², which makes 0.69 of the added species per nm². The alloy is modelled as ordered, with alternate cube planes of In and Ga, so that the two alternate along the face's chains.", "definition": "A binding energy is the energy that takes one electron out of that atom's core shell, with the other electrons relaxed and the nuclei held, as in the main line of an X-ray photoelectron spectrum (XPS). It counts from the clean face's vacuum level, with the substrate's own lines held where they are on the clean face, as spectra are aligned in practice. A measured spectrum counts from the sample's Fermi level, and so lies several eV lower, so it's the distances between the lines here, the substrate's included, that compare with one. A shift is this line less the other, so that a positive one is a higher binding energy. Its initial-state part is the change in the depth of the shell's Kohn–Sham level without a hole, and its final-state part is the rest, which is negative where the hole is better screened. Satellites, multiplets and vibrations are left out.", "method": "Plane-wave PAW DFT in VASP 6.6.1, in r²SCAN, HSE06 and PBEsol, all on that one structure, with a cutoff of 450 eV, real-space projectors, Gaussian smearing of 0.05 eV, a shifted 2×2 mesh, and the Coulomb kernel cut off across the vacuum. The PAW files are As_GW, In_d, Ga_d, Cl_GW and F. Each energy is the difference of two self-consistent total energies, with and without the hole (ΔSCF). The hole is spherical and has no spin, and the rest of the core is frozen. The runs have no spin. The electron leaves the slab. Our own classical correction turns the thin slab, with a hole in every cell, into a thick solid with one hole. It treats the hole as a charge in a layered dielectric (after Komsa and Pasquarello, Phys. Rev. Lett. 110, 095505, 2013), whose permittivity is the slab's own answer to a field in r²SCAN. With a hole the bands' fillings are held, with few or no empty bands, so VASP's warnings of too few bands and of their order are expected. The energy is minimised until a step gains under 3 meV, or for at most 16 steps (twice, if those still gain over 30), in PBEsol from the ground state's orbitals, and then in each other functional from the last one's. That aims at the state which grows out of the ground state, though where the hole pulls an empty level down, electrons can drift into it. HSE06 took one point of that mesh, plus r²SCAN's change from there to the whole mesh. Charges are Bader's, from critic2, and count the hole's own. They're only a rough guide to a shift, since a hole makes its atom's basin swell, and the border between two atoms of one element moves easily. So a species' gain of Bader electrons overstates what the hole draws from the slab, most of all where its atom is bonded to the surface. A bond here is a distance within about 0.4 Å of the sum of two covalent radii.", "scale": "The calculation gives only differences, so each functional is made to match one measured line of each element, which no shift depends on: Cl 2p3/2 at 207.39 eV in HCl gas (as given by Beach, 1985); F 1s at 694.31 eV in HF gas (as given by Beach, 1985); In 3d5/2 at 443.9 eV from the Fermi level in indium (as given by the X-Ray Data Booklet), with HSE06 made to match r²SCAN on InMe3 gas instead; Ga 2p3/2 at 1116.4 eV from the Fermi level in gallium (as given by the X-Ray Data Booklet), with HSE06 made to match r²SCAN on GaMe3 gas instead; As 3d5/2 at 41.7 eV from the Fermi level in arsenic (as given by the X-Ray Data Booklet), with HSE06 made to match r²SCAN on AsH3 gas instead. ", "known_errors": "Our lab check was on bare and ended faces of Si, Ge, diamond and SiC, small organic molecules on Si and Ge, and bare III–V faces. r²SCAN missed 31 measured shifts between two lines of one element in one sample by 0.12 eV on average, or 25% of their mean size (HSE06 by 0.12 eV and PBEsol by 0.14 eV), and by 0.6 at most, and had the right sign in 24 of the 25 of 0.2 eV or more. It missed 6 distances between lines of unlike elements by 0.17 eV on average, or 0.06% (HSE06 by 0.16 eV and PBEsol by 0.24 eV), and by 0.3 at most. In a change of those from one species or surface to another it missed by 0.23 eV, or 25% of the changes' mean size. That met our own marks. It had no case like this one, with such a species on this sort of substrate, so these values' errors may be larger. The scale of In, Ga and As is set in a metallic crystal, and carries over to other materials less well. On such scales r²SCAN's binding energies of gases were off from measurements by -0.1 to +0.1 eV for Sn, -1.2 to -0.3 eV for Ti, -1.1 to -0.3 eV for Cr, +0.3 to +0.4 eV for Fe and +0.2 to +0.9 eV for Co (at most 0.3%), and no other element was tested. A distance between such a line and another element's has that error too, and shifts between like compounds should be surer. On the molecules by which we chose the PAW files, r²SCAN's shifts differed on average from those of all-electron PySCF, whose whole core relaxes, by 0.09 eV for Cl (3%; 7 molecules; 0.03 eV in the final-state part alone), 0.03 eV for F (3%; 8 molecules; 0.01 eV in the final-state part alone), 0.04 eV for In (2%; 3 molecules; 0.08 eV in the final-state part alone), 0.04 eV for Ga (2%; 4 molecules; 0.29 eV in the final-state part alone) and 0.07 eV for As (3%; 3 molecules; 0.03 eV in the final-state part alone). In tests on a few insulators and semiconductors, a line moved by 0.03 eV on average and 0.16 at most with the holes twice as far apart, at the same coverage (21 holes, in PBEsol); by 0.03 eV on average and 0.10 at most with a thicker slab (9 holes, in PBEsol); by 0.01 eV on average and 0.08 at most with a finer k-mesh (15 holes, in PBEsol); by 0.03 eV on average and 0.13 at most with a cutoff of 600 eV and exact projectors (9 holes, in r²SCAN). Between our thin slabs of one compound, the distance of the substrate's own lines from each other varies by up to about 0.4 eV (0.7 in SrTiO₃). No shift of a surface species from a free molecule was checked against measurements, and such a one also has the error of the face's vacuum level. The lines are for this coverage, and include the field of the species in the other cells. In three PBEsol tests outside metals, a quarter of the coverage moved a line by 0.14 to 0.37 eV, or 14 to 27% of the species' change to the vacuum level. A line also depends on its structure: bonds 0.02 Å shorter moved one molecule's Hf 4f by 0.22 eV.", "not_calculated": "The lines of 1 further sort of atom in or beside the species.", "substrate": {"about": "Its own lines are of a hole on one atom near the clean slab's middle, which is only 4 Å under its outermost atoms, moved by their initial-state shifts to the mean of that element's atoms there.", "binding_energy_eV": {"In 3d5/2": {"r²SCAN": 449.01, "HSE06": 448.97, "PBEsol": 448.91}, "Ga 2p3/2": {"r²SCAN": 1121.79, "HSE06": 1121.81, "PBEsol": 1121.62}, "As 3d5/2": {"r²SCAN": 45.48, "HSE06": 45.52, "PBEsol": 45.56}}, "electronic_permittivity_in_the_slab's_middle_in_r²SCAN": 14.2, "change_of_the_vacuum_level_from_the_clean_face's_in_r²SCAN_eV": 0.1}, "lines": [{"line": "Cl 2p3/2", "atom": "Cl1", "which_is": "Cl, bonded to As and In of the surface", "atoms_like_it_with_itself": 1, "bond_lengths_ang": {"surface As": [2.35], "surface In": [2.71]}, "height_over_the_clean_face's_outermost_heavy_atom_ang": 0.7, "binding_energy_eV": {"r²SCAN": 203.77, "HSE06": 203.77, "PBEsol": 203.7}, "shifts": [{"from": "free ClF3's Cl bonded to 3 F", "eV": {"r²SCAN": -9.02, "HSE06": -9.35, "PBEsol": -8.88}, "initial-state_part_in_r²SCAN_eV": -5.58, "final-state_part_in_r²SCAN_eV": -3.44}], "in_r²SCAN": {"bader_charge_without_and_with_the_hole_e": [-0.52, 0.03], "species'_gain_of_bader_electrons_with_the_hole": 0.44, "correction_for_the_hole's_images_already_included_eV": 2.01}}, {"line": "F 1s", "atom": "F2", "which_is": "F, bonded to Ga and In of the surface", "atoms_like_it_with_itself": 1, "bond_lengths_ang": {"surface Ga": [1.9], "surface In": [2.27]}, "height_over_the_clean_face's_outermost_heavy_atom_ang": -2.0, "binding_energy_eV": {"r²SCAN": 688.98, "HSE06": 688.82, "PBEsol": 688.88}, "shifts": [{"from": "free ClF3's F bonded to Cl (the mean of 3 such atoms, at 693.16 eV in r²SCAN, which lie from 692.35 to 694.77)", "eV": {"r²SCAN": -4.18, "HSE06": -4.29, "PBEsol": -4.3}, "initial-state_part_in_r²SCAN_eV": -1.96, "final-state_part_in_r²SCAN_eV": -2.22}], "in_r²SCAN": {"bader_charge_without_and_with_the_hole_e": [-0.81, -0.09], "species'_gain_of_bader_electrons_with_the_hole": 0.23, "correction_for_the_hole's_images_already_included_eV": 1.87}}, {"line": "F 1s", "atom": "F3", "which_is": "F, bonded to 2 In of the surface", "atoms_like_it_with_itself": 1, "bond_lengths_ang": {"surface In": [2.09, 2.11]}, "height_over_the_clean_face's_outermost_heavy_atom_ang": -1.2, "binding_energy_eV": {"r²SCAN": 689.0, "HSE06": 688.85, "PBEsol": 688.86}, "shifts": [{"from": "free ClF3's F bonded to Cl (the mean of 3 such atoms, at 693.16 eV in r²SCAN, which lie from 692.35 to 694.77)", "eV": {"r²SCAN": -4.16, "HSE06": -4.26, "PBEsol": -4.31}, "initial-state_part_in_r²SCAN_eV": -2.12, "final-state_part_in_r²SCAN_eV": -2.04}], "in_r²SCAN": {"bader_charge_without_and_with_the_hole_e": [-0.78, -0.05], "species'_gain_of_bader_electrons_with_the_hole": 0.27, "correction_for_the_hole's_images_already_included_eV": 1.9}}, {"line": "F 1s", "atom": "F4", "which_is": "F, bonded to Ga of the surface", "atoms_like_it_with_itself": 1, "bond_lengths_ang": {"surface Ga": [1.79]}, "height_over_the_clean_face's_outermost_heavy_atom_ang": 0.4, "binding_energy_eV": {"r²SCAN": 688.42, "HSE06": 688.32, "PBEsol": 688.37}, "shifts": [{"from": "free ClF3's F bonded to Cl (the mean of 3 such atoms, at 693.16 eV in r²SCAN, which lie from 692.35 to 694.77)", "eV": {"r²SCAN": -4.74, "HSE06": -4.79, "PBEsol": -4.81}, "initial-state_part_in_r²SCAN_eV": -3.01, "final-state_part_in_r²SCAN_eV": -1.73}], "in_r²SCAN": {"bader_charge_without_and_with_the_hole_e": [-0.75, 0.0], "species'_gain_of_bader_electrons_with_the_hole": 0.26, "correction_for_the_hole's_images_already_included_eV": 2.05}}, {"line": "In 3d5/2", "atom": "In5", "which_is": "surface In bonded to 3 As, and to 2 F of the species", "atoms_like_it_with_itself": 1, "bond_lengths_ang": {"As": [2.61, 2.62, 2.64], "species F": [2.11, 2.27]}, "height_over_the_clean_face's_outermost_heavy_atom_ang": -2.4, "binding_energy_eV": {"r²SCAN": 449.23, "HSE06": 449.22, "PBEsol": 449.06}, "shifts": [{"from": "the substrate's own line", "eV": {"r²SCAN": 0.23, "HSE06": 0.25, "PBEsol": 0.15}, "initial-state_part_in_r²SCAN_eV": -0.14, "final-state_part_in_r²SCAN_eV": 0.37}], "in_r²SCAN": {"bader_charge_without_and_with_the_hole_e": [1.26, 1.44], "correction_for_the_hole's_images_already_included_eV": 1.84}}, {"line": "Ga 2p3/2", "atom": "Ga6", "which_is": "surface Ga bonded to 2 As, and to 2 F of the species", "atoms_like_it_with_itself": 1, "bond_lengths_ang": {"As": [2.39, 2.45], "species F": [1.79, 1.9]}, "height_over_the_clean_face's_outermost_heavy_atom_ang": -0.2, "binding_energy_eV": {"r²SCAN": 1121.84, "HSE06": 1121.9, "PBEsol": 1121.62}, "shifts": [{"from": "the substrate's own line", "eV": {"r²SCAN": 0.05, "HSE06": 0.08, "PBEsol": 0.0}, "initial-state_part_in_r²SCAN_eV": -0.82, "final-state_part_in_r²SCAN_eV": 0.87}], "in_r²SCAN": {"bader_charge_without_and_with_the_hole_e": [1.26, 1.33], "correction_for_the_hole's_images_already_included_eV": 1.97}}, {"line": "As 3d5/2", "atom": "As7", "which_is": "surface As bonded to Ga and As, and to Cl of the species", "atoms_like_it_with_itself": 1, "bond_lengths_ang": {"Ga": [2.45], "As": [2.46], "species Cl": [2.35]}, "height_over_the_clean_face's_outermost_heavy_atom_ang": 0.1, "doubt": "Its energy was slow to settle, probably as electrons drifted into a level that the hole pulls down. So every functional's value may include some or all of that transfer, and a measured line may be split, or lie higher. ", "binding_energy_eV": {"r²SCAN": 46.9, "HSE06": 47.1, "PBEsol": 46.81}, "shifts": [{"from": "the substrate's own line", "eV": {"r²SCAN": 1.42, "HSE06": 1.58, "PBEsol": 1.25}, "initial-state_part_in_r²SCAN_eV": 1.24, "final-state_part_in_r²SCAN_eV": 0.18}], "in_r²SCAN": {"bader_charge_without_and_with_the_hole_e": [0.22, 0.01], "correction_for_the_hole's_images_already_included_eV": 1.9}}, {"line": "In 3d5/2", "atom": "In8", "which_is": "surface In bonded to 2 As, and to F and Cl of the species", "atoms_like_it_with_itself": 1, "bond_lengths_ang": {"As": [2.55, 2.57], "species F": [2.09], "species Cl": [2.71]}, "height_over_the_clean_face's_outermost_heavy_atom_ang": -0.7, "binding_energy_eV": {"r²SCAN": 449.62, "HSE06": 449.63, "PBEsol": 449.42}, "shifts": [{"from": "the substrate's own line", "eV": {"r²SCAN": 0.61, "HSE06": 0.66, "PBEsol": 0.51}, "initial-state_part_in_r²SCAN_eV": 0.24, "final-state_part_in_r²SCAN_eV": 0.37}], "in_r²SCAN": {"bader_charge_without_and_with_the_hole_e": [1.09, 1.26], "correction_for_the_hole's_images_already_included_eV": 1.89}}], "agreement_of_the_functionals": {"shifts_whose_sign_they_agree_on": 7, "shifts_whose_sign_they_disagree_on": 0, "other_shifts_within_0.1_eV_of_zero_in_one_or_more": 1, "their_mean_span": "0.18 eV, or 6% of the shifts' mean size"}, "clean_face's_top_atoms'_binding_energies_in_r²SCAN_eV": ["As bonded to Ga and 2 In, 0.0 Å deep: 45.30", "In bonded to 3 As, 0.7 Å deep: 449.34", "Ga bonded to 3 As, 0.8 Å deep: 1121.99", "As bonded to 2 Ga and In, 0.2 Å deep: 45.30"], "structure": {"about": "In Å, with z along the outward normal. The atoms with lines are numbered, and the rest of the species and the slab's nearest atoms follow.", "cell_ang": [[10.16, 0.0, 0.0], [-0.061, 14.347, 0.0], [0.0, 0.0, 20.0]], "atoms": ["Cl1 0.00 0.00 0.00", "F2 3.01 0.71 -2.74", "F3 0.98 2.36 -1.88", "F4 3.20 1.90 -0.35", "In5 2.57 2.90 -3.16", "Ga6 3.44 0.23 -0.96", "As7 1.72 -1.47 -0.62", "In8 -1.04 2.03 -1.46", "As 5.78 -0.26 -0.80", "As 1.55 -2.02 -3.02", "As -1.74 0.49 -3.37", "As -1.68 4.44 -0.82", "As 5.18 2.88 -3.02", "As 1.56 1.81 -5.32", "As 1.56 5.33 -3.21", "In 2.47 -0.63 -5.10", "Ga -4.18 0.50 -3.12", "As 5.09 -0.68 -5.13", "Ga -0.91 5.23 -3.07"]}, "run_times": ["the ground state of a slab in VASP, in PBEsol and then r²SCAN, with its answer to a field (64 atoms): 734 s on 16 vCPUs (Intel Xeon).", "the ground state of a slab in VASP, in PBEsol and then r²SCAN and then HSE06 (64 atoms): 1,399 s on 16 vCPUs (AMD EPYC).", "a core hole of a slab in VASP, in PBEsol and then r²SCAN, 8 runs (64 atoms): 444 to 556 s each on 16 vCPUs (AMD EPYC, Intel Xeon).", "a core hole of a slab in VASP, in PBEsol and then r²SCAN and then HSE06, 8 runs (64 atoms): 806 to 1,275 s each on 16 vCPUs (AMD EPYC, Intel Xeon)."]}